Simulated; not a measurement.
{"formula": "Y8Ni2S", "space_group": "C2/m", "property": "plasma frequency and Fermi velocity", "method": {"name": "r²SCAN", "program": "The DFT code and BoltzTraP2 26.3.1", "known_error": "In our tests on 28 metals, its plasma frequencies missed the measured ones by 13% in the median and were mostly too high, most of all in the magnets Fe and FeSn, at 1.7 and 2.6 times the measured."}, "notes": ["BoltzTraP2 interpolated the bands from 221 irreducible k-points. The sums over the Fermi surface are at 300 K, without spin–orbit coupling. The plasma frequency is Drude's, unscreened. All electrons are taken to have one mean free path λ, which isn't calculated. Correlations that make electrons heavier are left out.", "These are the figures of the magnetic order that is given, and can change much with that order.", "The remaining notes are on the crystal's structure and ground state.", "r²SCAN can give a metal moments that are too large, or that the real one lacks, and can choose the wrong order."], "caution": "The crystal's structure or ground state is in some doubt; see the notes after the results.", "values": {"plasma_frequency_eV": 1.74, "rms_fermi_velocity_1e5_m_per_s": 2.06, "resistivity_times_mean_free_path_1e-16_ohm_m2": 36.6, "lowest_plasma_frequency_eV": 1.13, "highest_plasma_frequency_eV": 2.42, "resistivity_times_mean_free_path_along_best_axis_1e-16_ohm_m2": 20.5, "resistivity_times_mean_free_path_along_worst_axis_1e-16_ohm_m2": 76.2}, "structure": {"cell": {"a": 18.087, "b": 3.693, "c": 8.94, "beta": 95.87}, "sites": [["Y", "4i", 0.0971, 0, 0.5594], ["Y", "4i", 0.1543, 0, 0.9725], ["Y", "4i", 0.2812, 0, 0.6792], ["Y", "4i", 0.4838, 0, 0.7795], ["Ni", "4i", 0.3264, 0, 0.2488], ["S", "2a", 0, 0, 0]], "relaxed_in": "r²SCAN", "starting_structure": "a calculated one from the Alexandria database"}, "ground_state": {"method": "r²SCAN", "program": "dft", "energy_above_hull_meV_per_atom": 38, "magnetic_order": "antiferromagnetic", "kind_of_order_is_decided_in_this_method": false}, "notes_on_the_results": {"notes": ["The plasma frequency is 2.42 eV along b, 1.40 normal to the ab plane and 1.13 along a, with a root mean square of 1.74. On their own k-mesh, these sums have 0.74 states per eV and atom at the Fermi level.", "The resistivity times λ is 20.5 × 10⁻¹⁶ Ω m² along b, 49.5 at 9° from the normal to the ab plane and 76.2 at 9° from a, with a harmonic mean of 36.6.", "The remaining notes are on the crystal's structure and ground state.", "The magnetic order is undecided, since the lowest states are too close to rank with confidence.", "Against the structure on which the magnetic orders were first compared, the lowest one's relaxation shifts atoms by up to 0.06 Å."]}, "run_times": {"this_property": ["r²SCAN single point with band energies, 3 runs (11 atoms, 320 k-points, spin-polarised): from 88 s (bands at 80 k-points) to 2.4 min (bands at 320 k-points) on 16 vCPUs (AMD EPYC), summing to 5.4 min.", "BoltzTraP2, band interpolation and Boltzmann transport, 2 runs (11 atoms, 18 bands): 3 s (80 irreducible k-points) and 4 s (221 irreducible k-points) on 4 vCPUs (AMD EPYC).", "Together these used 87 vCPU-minutes."]}}